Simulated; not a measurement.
{"material": "amorphous Si₇₆Ca₂₄ oxynitride with 18% N", "nominal_atomic_percent": {"Ca": 9.18, "N": 11.12, "O": 50.64, "Si": 29.07}, "how_its_cells_were_made": "The learned potential PET-MAD-S 1.6 cooled 6 melts of about 100 atoms (starting temperature 3700 to 4200 K) at 82 to 93 K/ps, with its pressure corrected to DFT's, to 45% of their starting temperature, and then to 300 K in a few ps. VASP, in r²SCAN+rVV10 without spin, then relaxed each glass's atoms and volume at 0 K. Springs kept the hot anions from pairing. So fast a quench leaves more disorder than a real glass has, and the composition may really crystallise or unmix.", "cell": "Number 2 of 6. One cell's values scatter about the glass's.", "atoms_in_the_cell": {"Ca": 9, "N": 10, "O": 50, "Si": 28}, "structure": {"method": "A learned potential's quench, last relaxed in r²SCAN+rVV10 by our DFT code.", "cubic_cell_side_angstrom": 10.833, "positions_angstrom": {"Ca": [[8.58, 3.92, 2.13], [4.24, 7.1, 6.38], [1.86, 9.76, 5.85], [10.55, 9.73, 10.74], [5.99, 4.01, 7.5], [5.54, 10.3, 5.2], [0.62, 3.03, 0.76], [10.48, 7.91, 3.2], [7.08, 1.69, 9.63]], "N": [[5.41, 3.21, 0.23], [3.02, 10.21, 2.89], [0.11, 5.87, 4.33], [6.81, 7.87, 1.18], [4.76, 4.26, 5.39], [10.78, 3.35, 3.05], [9.38, 1.81, 5.0], [3.38, 0.12, 0.16], [8.49, 7.99, 7.26], [2.66, 1.21, 8.52]], "O": [[6.22, 6.13, 4.21], [10.58, 6.37, 6.93], [4.78, 1.46, 2.3], [1.9, 6.26, 9.1], [4.34, 10.03, 8.72], [7.29, 1.94, 1.53], [5.41, 1.58, 8.1], [2.06, 8.89, 9.86], [9.59, 1.23, 2.34], [8.37, 6.2, 2.77], [0.46, 9.76, 2.07], [2.04, 1.37, 2.0], [2.74, 5.24, 6.78], [2.75, 2.8, 10.74], [6.83, 8.36, 9.24], [6.57, 1.44, 5.15], [5.99, 10.05, 0.53], [9.55, 7.74, 1.04], [2.2, 4.12, 4.36], [9.18, 6.0, 9.11], [9.57, 3.88, 0.05], [5.91, 8.65, 6.64], [4.15, 5.32, 2.96], [3.78, 0.1, 6.35], [5.31, 9.08, 3.06], [8.63, 0.19, 0.1], [0.73, 0.7, 4.05], [8.49, 5.51, 5.37], [8.16, 8.04, 4.53], [3.89, 4.39, 8.97], [4.45, 8.24, 10.52], [6.15, 6.3, 7.63], [3.37, 8.29, 4.67], [10.8, 8.08, 8.81], [7.61, 3.84, 9.09], [7.81, 5.59, 0.38], [8.1, 10.3, 5.86], [10.43, 9.0, 5.38], [1.59, 5.32, 2.14], [0.31, 1.65, 7.18], [6.18, 3.73, 2.93], [10.25, 3.94, 6.4], [8.44, 1.84, 7.2], [0.78, 1.05, 10.45], [2.33, 8.17, 7.33], [1.4, 3.69, 8.48], [3.52, 5.3, 0.46], [7.63, 10.31, 2.56], [2.65, 2.69, 6.38], [3.16, 7.52, 2.09]], "Si": [[1.6, 7.82, 8.69], [6.48, 9.35, 1.96], [6.05, 8.53, 10.6], [8.31, 0.64, 1.58], [5.31, 4.77, 3.92], [3.11, 5.89, 1.9], [8.56, 4.76, 9.97], [9.7, 7.1, 8.06], [0.91, 4.66, 3.54], [3.51, 0.61, 1.78], [3.68, 8.66, 3.16], [5.79, 2.64, 1.72], [2.34, 1.26, 10.18], [6.79, 7.78, 7.66], [7.78, 6.48, 4.28], [4.0, 3.9, 10.58], [3.14, 4.04, 5.65], [8.2, 6.92, 1.23], [4.15, 0.6, 7.83], [1.73, 2.3, 7.64], [3.57, 9.53, 10.04], [9.86, 2.4, 6.52], [7.98, 1.1, 5.72], [8.89, 8.88, 5.82], [10.39, 1.84, 3.66], [2.45, 4.94, 8.36], [1.41, 0.0, 2.74], [10.12, 5.42, 5.7]]}}, "density": {"method": "The volume that VASP's r²SCAN+rVV10 gave after the learned potential's quench.", "known_error": "It was 4% from the measured density (root mean square) in 45 oxide glasses and dense films.", "g_per_cm3": 2.73}, "thermal_conductivity": {"method": "Calculated by the harmonic theory of Allen and Feldman, in r²SCAN+rVV10 without spin, by our plane-wave PAW DFT code. That relaxed the cell's atoms again at its volume, to 0.003 eV/Å, and found its force constants by perturbation theory, at 500 eV and Γ. They were interpolated to 4×4×4 wavevectors, with the long-ranged forces of the Born charges. A mode's diffusivity sums its couplings to the others by the heat flux, and we gave that sum's delta function a Gaussian's standard deviation of 1.5 meV, which is four spacings of the lower half of the modes. The modes have Bose–Einstein statistics, and the structure is frozen at every temperature. Anharmonicity, the long free paths of sound waves, any electrons' heat and a film's interfaces are left out.", "known_error": "It usually reads low, and it failed its check on films. For about 55 bulk oxide glasses at room temperature, it gave a median 0.8 of the measured value, and 0.65 to 1.1 for eight in ten. About a quarter of those were measured as diffusivities, which we multiplied by our own heat capacities. For 19 oxide and nitride films the median was 0.8 too, but that range was 0.5 to 1.6, and it predicted the changes between one laboratory's films no better than assuming none. In–Zn and In–Ga–Zn oxides read 0.45 to 0.75, and no oxide of Hf or Zr could be checked. Other temperatures are nearly unchecked, and the cold values can be much lower still, as Si₃N₄'s was at 100 K.", "at_300_k_w_per_m_k": 0.948, "along_x_y_and_z_at_300_k_w_per_m_k": [0.961, 0.947, 0.935], "by_temperature_w_per_m_k": {"100 K": 0.464, "150 K": 0.655, "200 K": 0.786, "250 K": 0.879, "300 K": 0.948, "400 K": 1.04, "500 K": 1.1, "600 K": 1.13}}, "dielectric_response": {"method": "Perturbation theory in r²SCAN+rVV10 by our DFT code, on a shifted 2×2×2 mesh, with the ions' part from the harmonic modes at Γ. One soft mode can dominate that part in a cell.", "known_error": "These weren't themselves checked against measurements. In 356 oxide cells both constants were a median 2% above those of a method in VASP, whose static constant erred by about 25% against measured oxides. That one was 1.6 to 1.8 times too high for five of nine films with much La or Zr, and only 0.4 to 0.6 of the four highest measured constants, those of Nb₂O₅, SrTa₂O₆, LaLuO₃ and a bismuth borate.", "electronic_dielectric_constant": 2.72, "static_dielectric_constant": 7.02, "mean_born_charges_e": {"Ca": 2.39, "N": -2.07, "O": -1.78, "Si": 3.15}}, "run_times": ["r²SCAN+rVV10 relaxation, perturbation theory with a field and Allen–Feldman sums in our DFT code (97 atoms): 367 s on 16 vCPUs (AMD EPYC)."]}